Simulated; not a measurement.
{"material": "amorphous SiO₂/largely crystalline HfO₂ with an oxide layer of 50% Dy and 50% Mg", "family": "dipole layers between amorphous silica and largely crystalline hafnia", "design": {"dopant": "Mg", "codopant": "Dy", "share": 50}, "added_cations_1e14_per_cm2": {"Dy": 3.63, "Mg": 3.63}, "method": "Learned potentials made this structure. NEP89 quenched the two films, and PET-MAD relaxed them, and then, with every mass set to 25 u, melted the middle of the stack at 5000 K, held it at 3200 K for 4.5 ps, cooled it to 1400 K in 9 ps and then to 100 K, and relaxed it. r²SCAN in our DFT code at 500 eV (PAW, Γ point, dipole correction) then relaxed it for up to 12 steps, towards 0.12 eV/Å. Atoms tagged 0 stayed where the potentials put them, and those tagged 2 moved as one body. The undoped stacks' and crystalline oxides' values were calculated beforehand in our DFT code, with the same PAW files. A threshold shift is the vacuum step of a blank, which is the same stack with a layer of HfO₂, less this stack's. The learned potential is poor for open 4f shells, so it melted Y in place of Dy, and only the DFT relaxation tells the two apart. There Dy is trivalent, with its 4f electrons held in the core, so their levels are left out of the gap.", "check_against_measurements": "This method missed its check: for six elements, differences between mean shifts were 0.32 V off, where 0.25 was allowed and predicting no change gives 0.44. That supports a large change's direction, and not its size. The other quantities are unchecked. Measured with Dy alone, in other stacks: about −0.25 V from a 1 nm cap, of which an unknown share reached the interface (Van Elshocht et al., Journal of Vacuum Science and Technology B 27, 209, 2009).", "limits": "There is no silicon channel, gate metal or fixed charge, and the layer was put at the interface by hand. The potentials have no explicit long-range electrostatics. PET-MAD's energies favour large dipoles more than r²SCAN's do, so it probably exaggerates differences between layers. The slab's free faces can set its gap. The melt's height is fixed by an assumed volume for each oxide, which the added thickness mostly repeats.", "note": "This is one small glass. Its step scatters from glass to glass by 0.6 to 1.2 V, depending on the layer, so only the mean of many is a prediction. A state's shares are as our DFT code divides it among the atoms, and another division would give other shares.", "caution": "Some of these results are doubtful; see the notes after them.", "zero_of_the_shifts": "The blank only adds HfO₂ to HfO₂, which should shift nothing, yet its vacuum step lies 0.26 ± 0.05 V from that of the stack with no layer, for an unknown cause. So the zero of these shifts is unsure by about that much, and those from the blank were mostly more negative than the measured ones.", "threshold_shift_of_all_cells_V": {"mean": -0.388, "standard_error": 0.078, "cells": 128, "mean_from_the_stack_with_no_layer": -0.124}, "r2SCAN": {"vacuum_step_hafnia_less_silica_eV": -1.772, "slab_gap_eV": 3.914, "highest_filled_state_shares": {"O": 0.95, "Si": 0.04, "Hf": 0.0, "Dy": 0.0, "Mg": 0.01}, "lowest_empty_state_shares": {"O": 0.39, "Si": 0.0, "Hf": 0.61, "Dy": 0.0, "Mg": 0.0}, "threshold_shift_V": 0.506, "largest_force_left_eV_per_angstrom": 0.099, "dopants": {"Dy": {"effective_coordination_number": 5.08, "oxygen_bond_angstrom": 2.257, "share_of_its_oxygens_on_Si": 0.58, "share_of_its_oxygens_on_Hf": 0.53}, "Mg": {"effective_coordination_number": 4.34, "oxygen_bond_angstrom": 1.999, "share_of_its_oxygens_on_Si": 0.63, "share_of_its_oxygens_on_Hf": 0.42}}, "Si_O_Si_bridges": 39, "oxygens_on_one_Si": 18, "O_O_bonds": 0}, "structure_from_the_learned_potentials": {"cell_angstrom": [10.5, 10.5, 29.0], "elements": "O O Si O O O O O O Si Si O Si Si Si O O O Si O O O Si O O O Si Si O O Si O O O Si O Si O O Si O O O O O Si O Si O Si Si O O Si Si Si O O O O O Si O O O O Si Si O O O O Hf O O Hf Hf O O Hf O O O Hf O O O O O O O O O Hf O O O Hf Hf O O Hf O Hf O O Hf O Hf O Hf O O O Hf O Hf Hf O O O O O Hf Hf O Hf Hf Hf Hf O O O O O O Hf O O O O Hf O O O O O Dy Dy Mg Dy O Dy O O O Mg Mg Mg O O O", "tags": "011110111000001011111011111000010110111000100010011000110110111011010101211221211111222112112222112221111222212121111222221121121111112211222222111111111111111111", "positions_angstrom": [[4.499, 5.243, 8.244], [2.21, 2.669, 9.625], [10.103, 2.66, 15.7], [0.319, 7.945, 17.941], [6.31, 8.236, 12.441], [5.368, 9.921, 8.073], [0.909, 6.047, 12.709], [9.141, 10.416, 12.495], [10.44, 6.738, 10.212], [0.792, 3.009, 8.894], [7.914, 2.068, 6.62], [8.447, 5.785, 8.753], [2.76, 0.124, 5.879], [0.438, 2.083, 6.109], [9.002, 5.989, 10.277], [2.792, 8.955, 5.466], [1.386, 3.563, 11.903], [10.292, 8.291, 12.239], [0.77, 7.11, 11.58], [9.291, 4.701, 11.206], [1.367, 10.287, 11.4], [0.823, 3.657, 5.724], [6.393, 6.744, 11.76], [5.955, 1.223, 10.077], [1.632, 9.513, 16.104], [6.418, 2.453, 12.417], [2.732, 3.389, 10.955], [3.788, 9.513, 8.267], [1.086, 4.467, 8.175], [6.609, 2.054, 5.614], [2.963, 7.455, 6.297], [5.401, 6.501, 10.464], [4.731, 3.863, 5.989], [6.172, 5.58, 12.842], [4.759, 5.148, 9.848], [4.02, 1.155, 5.461], [4.362, 0.801, 16.255], [2.156, 7.826, 11.135], [7.912, 6.829, 11.131], [8.201, 5.135, 7.296], [9.337, 1.757, 5.866], [6.716, 5.608, 6.727], [0.598, 1.432, 15.353], [8.079, 3.522, 7.324], [2.84, 0.066, 7.498], [6.01, 0.874, 8.489], [5.724, 3.861, 10.181], [5.057, 2.26, 6.147], [9.622, 5.495, 6.526], [10.201, 3.394, 11.501], [5.562, 2.482, 11.054], [3.342, 8.028, 7.774], [1.396, 0.926, 5.419], [5.08, 5.308, 6.714], [2.756, 9.334, 11.241], [0.016, 5.702, 16.016], [7.493, 1.018, 7.81], [3.661, 9.494, 12.562], [5.555, 7.55, 19.674], [1.676, 6.366, 6.314], [3.341, 4.854, 10.603], [0.377, 10.325, 15.475], [10.159, 2.77, 9.978], [4.261, 6.503, 5.916], [3.5, 9.679, 9.856], [1.475, 6.258, 15.702], [0.707, 5.04, 6.663], [0.134, 9.894, 12.366], [0.707, 1.94, 7.691], [3.974, 2.525, 11.587], [5.08, 1.998, 7.76], [0.769, 9.892, 13.897], [9.072, 4.785, 22.042], [5.536, 10.348, 19.815], [2.102, 7.641, 19.58], [3.82, 2.198, 23.147], [7.32, 2.199, 23.149], [0.166, 4.146, 15.244], [5.569, 6.147, 23.522], [1.99, 9.143, 18.126], [9.108, 10.287, 19.973], [3.853, 8.133, 17.826], [0.246, 10.473, 18.022], [9.152, 9.072, 18.336], [0.316, 8.921, 21.766], [9.073, 3.343, 23.571], [3.82, 8.92, 21.763], [6.752, 7.984, 15.005], [7.416, 5.23, 17.858], [3.824, 6.199, 21.564], [7.339, 7.895, 17.829], [3.447, 0.555, 17.63], [7.314, 8.919, 21.764], [9.064, 10.033, 22.049], [7.318, 6.201, 21.564], [9.065, 0.899, 23.522], [2.037, 5.197, 19.93], [0.409, 6.433, 19.431], [5.568, 10.037, 22.052], [7.324, 3.67, 21.756], [2.069, 3.34, 23.565], [0.255, 1.304, 19.484], [5.147, 2.256, 16.275], [5.644, 4.016, 17.766], [5.685, 4.998, 19.802], [0.32, 6.201, 21.562], [5.572, 4.787, 22.04], [5.568, 0.902, 23.528], [0.317, 7.444, 23.152], [1.918, 2.404, 19.438], [3.818, 7.445, 23.152], [9.638, 2.553, 12.667], [9.064, 8.589, 23.576], [7.348, 2.656, 17.821], [8.935, 3.873, 18.34], [9.104, 5.07, 19.946], [7.294, 6.49, 19.504], [0.318, 2.197, 23.146], [2.068, 6.145, 23.518], [3.822, 3.669, 21.754], [2.068, 0.898, 23.519], [0.316, 0.95, 21.563], [9.01, 2.369, 19.735], [7.154, 1.341, 19.482], [7.314, 7.444, 23.153], [10.329, 5.334, 17.645], [5.38, 9.161, 14.019], [2.068, 10.032, 22.047], [5.67, 9.033, 18.245], [3.74, 6.4, 19.445], [7.008, 0.022, 14.091], [10.141, 2.627, 17.346], [2.123, 10.32, 19.864], [9.071, 7.576, 19.71], [3.826, 0.95, 21.565], [2.068, 8.588, 23.575], [3.56, 1.391, 19.527], [7.492, 10.449, 18.07], [7.315, 0.95, 21.566], [0.32, 3.67, 21.752], [5.565, 8.592, 23.581], [2.072, 4.784, 22.04], [9.068, 6.147, 23.52], [5.571, 3.345, 23.567], [3.855, 0.386, 14.8], [3.447, 4.603, 14.269], [5.521, 10.125, 16.463], [7.412, 0.873, 16.073], [3.64, 6.17, 15.783], [8.091, 1.496, 13.018], [8.426, 8.591, 13.825], [9.205, 6.477, 15.484], [5.41, 3.943, 13.967], [3.963, 5.201, 17.83], [8.606, 2.399, 15.14], [9.332, 9.84, 15.78], [7.31, 6.46, 16.112], [1.588, 4.672, 13.752], [2.636, 9.386, 14.353], [5.294, 2.382, 19.193], [3.962, 8.025, 14.794], [5.805, 5.011, 15.899]]}, "structure_after_r2SCAN": {"cell_angstrom": [10.5, 10.5, 29.0], "elements": "O O Si O O O O O O Si Si O Si Si Si O O O Si O O O Si O O O Si Si O O Si O O O Si O Si O O Si O O O O O Si O Si O Si Si O O Si Si Si O O O O O Si O O O O Si Si O O O O Hf O O Hf Hf O O Hf O O O Hf O O O O O O O O O Hf O O O Hf Hf O O Hf O Hf O O Hf O Hf O Hf O O O Hf O Hf Hf O O O O O Hf Hf O Hf Hf Hf Hf O O O O O O Hf O O O O Hf O O O O O Dy Dy Mg Dy O Dy O O O Mg Mg Mg O O O", "tags": "011110111000001011111011111000010110111000100010011000110110111011010101211221211111222112112222112221111222212121111222221121121111112211222222111111111111111111", "positions_angstrom": [[4.499, 5.243, 8.244], [2.206, 2.683, 9.637], [9.888, 2.859, 15.515], [0.09, 8.177, 17.753], [6.211, 8.358, 12.321], [5.368, 9.921, 8.073], [0.787, 6.178, 12.689], [8.966, 10.527, 12.253], [10.366, 6.79, 10.189], [0.792, 3.009, 8.894], [7.914, 2.068, 6.62], [8.447, 5.785, 8.753], [2.76, 0.124, 5.879], [0.438, 2.083, 6.109], [8.946, 6.022, 10.277], [2.792, 8.955, 5.466], [1.346, 3.674, 11.85], [10.178, 8.415, 12.145], [0.666, 7.221, 11.545], [9.233, 4.729, 11.201], [1.24, 10.385, 11.245], [0.823, 3.657, 5.724], [6.31, 6.842, 11.696], [5.931, 1.27, 10.077], [1.42, 9.714, 15.936], [6.381, 2.588, 12.38], [2.71, 3.463, 10.937], [3.788, 9.513, 8.267], [1.086, 4.467, 8.175], [6.609, 2.054, 5.614], [2.963, 7.455, 6.297], [5.358, 6.587, 10.386], [4.731, 3.863, 5.989], [6.033, 5.713, 12.797], [4.734, 5.206, 9.831], [4.02, 1.155, 5.461], [4.148, 1.038, 16.064], [2.054, 7.922, 11.097], [7.855, 6.867, 11.133], [8.201, 5.135, 7.296], [9.337, 1.757, 5.866], [6.716, 5.608, 6.727], [0.4, 1.639, 15.212], [8.079, 3.522, 7.324], [2.84, 0.066, 7.498], [6.01, 0.874, 8.489], [5.708, 3.93, 10.158], [5.057, 2.26, 6.147], [9.622, 5.495, 6.526], [10.178, 3.446, 11.47], [5.534, 2.554, 11.019], [3.342, 8.028, 7.774], [1.396, 0.926, 5.419], [5.08, 5.308, 6.714], [2.628, 9.436, 11.156], [-0.171, 5.912, 15.824], [7.493, 1.018, 7.81], [3.522, 9.652, 12.47], [5.338, 7.806, 19.503], [1.676, 6.366, 6.314], [3.313, 4.924, 10.582], [0.171, 10.533, 15.306], [10.139, 2.796, 9.965], [4.261, 6.503, 5.916], [3.47, 9.724, 9.83], [1.309, 6.434, 15.58], [0.707, 5.04, 6.663], [-0.026, 10.03, 12.192], [0.707, 1.94, 7.691], [3.956, 2.619, 11.587], [5.08, 1.998, 7.76], [0.569, 10.115, 13.736], [8.835, 5.062, 21.84], [5.297, 10.606, 19.619], [1.858, 7.896, 19.405], [3.584, 2.475, 22.946], [7.084, 2.476, 22.948], [-0.053, 4.348, 15.08], [5.333, 6.424, 23.321], [1.764, 9.378, 17.949], [8.877, 10.554, 19.769], [3.628, 8.369, 17.679], [0.027, 10.706, 17.831], [8.927, 9.309, 18.143], [0.08, 9.198, 21.564], [8.836, 3.62, 23.37], [3.583, 9.198, 21.561], [6.572, 8.173, 14.873], [7.202, 5.465, 17.678], [3.587, 6.476, 21.362], [7.114, 8.131, 17.652], [3.226, 0.803, 17.432], [7.078, 9.196, 21.563], [8.828, 10.31, 21.848], [7.081, 6.478, 21.362], [8.829, 1.176, 23.32], [1.807, 5.458, 19.724], [0.176, 6.674, 19.226], [5.331, 10.314, 21.85], [7.088, 3.947, 21.554], [1.832, 3.617, 23.364], [0.027, 1.557, 19.274], [4.971, 2.471, 16.079], [5.427, 4.26, 17.602], [5.47, 5.253, 19.615], [0.084, 6.478, 21.361], [5.336, 5.064, 21.839], [5.332, 1.179, 23.327], [0.08, 7.721, 22.95], [1.691, 2.653, 19.223], [3.582, 7.722, 22.95], [9.668, 2.588, 12.655], [8.828, 8.866, 23.375], [7.127, 2.891, 17.644], [8.708, 4.108, 18.158], [8.869, 5.329, 19.752], [7.076, 6.741, 19.305], [0.082, 2.474, 22.944], [1.831, 6.422, 23.317], [3.586, 3.946, 21.552], [1.832, 1.175, 23.317], [0.08, 1.227, 21.361], [8.785, 2.627, 19.562], [6.934, 1.584, 19.282], [7.078, 7.722, 22.952], [10.092, 5.558, 17.451], [5.22, 9.327, 13.85], [1.831, 10.309, 21.845], [5.446, 9.269, 18.067], [3.511, 6.676, 19.236], [6.861, 0.161, 13.926], [9.891, 2.838, 17.165], [1.889, 10.58, 19.672], [8.846, 7.835, 19.527], [3.589, 1.227, 21.363], [1.831, 8.865, 23.373], [3.328, 1.639, 19.321], [7.257, 10.676, 17.889], [7.079, 1.228, 21.364], [0.084, 3.947, 21.55], [5.329, 8.868, 23.379], [1.835, 5.061, 21.839], [8.832, 6.424, 23.319], [5.334, 3.622, 23.365], [3.619, 0.654, 14.618], [3.298, 4.723, 14.146], [5.29, 10.342, 16.272], [7.193, 1.055, 15.882], [3.473, 6.348, 15.573], [8.024, 1.628, 12.905], [8.253, 8.732, 13.655], [9.024, 6.697, 15.281], [5.261, 4.04, 13.872], [3.761, 5.462, 17.645], [8.391, 2.588, 14.959], [9.127, 10.056, 15.618], [7.12, 6.641, 15.921], [1.454, 4.755, 13.656], [2.462, 9.607, 14.221], [5.06, 2.631, 19.01], [3.789, 8.253, 14.688], [5.613, 5.198, 15.739]]}, "notes_on_the_results": {"known_limit": "Where our DFT code holds a lanthanide's 4f shell in the core, it uses pslibrary's PAW files with an added f projector. That projector was set by agreement with VASP, so a repeat in VASP isn't wholly independent. "}, "run_times": ["melt and quench of 2 cells with the learned potential PET-MAD, 64 runs (162 atoms): 2,444 to 7,464 s each on 4 vCPUs (AMD EPYC, Intel Xeon).", "r²SCAN relaxation in our DFT code, 128 runs (162 atoms): 111 to 1,557 s each on 16 vCPUs (AMD EPYC, Intel Xeon).", "HSE06 single point in our DFT code, 4 runs (162 atoms): 434 to 1,188 s each on 16 vCPUs (AMD EPYC, Intel Xeon)."]}